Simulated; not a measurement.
{"formula": "Bi2GeTe4", "space_group": "R-3m", "property": "core-level shift in X-ray photoemission", "of": {"line": "Bi 4f", "reference": "bismuth, in space group 166"}, "method": {"name": "r²SCAN without spin–orbit coupling, with a core electron taken out of one atom in a supercell of 112 atoms, and the valence electrons relaxed (ΔSCF). Our own script subtracts the reference crystal's result", "program": "VASP 6.6.1, with our DFT code and pydefect 0.10.1 for a charged supercell's images", "known_error": "In our tests on 31 lines of mostly covalent crystals with a gap and no oxygen or halogen, it missed the measured shifts by 0.3 eV on average, usually too high, and by about 0.9 in diamond, AlN and ZnS, while in ionic oxides most shifts were about 1 eV too high."}, "notes": ["The hole leaves the supercell charged. The screening part includes a correction of +0.05 eV for its periodic images, with the electrons' permittivity of 22.0 to 33.1 that our DFT code gives in r²SCAN.", "Counted from the valence band's top, as the known error's measurements of such crystals are too, a shift tells as much of that top as of the atom's charge. Counted from the Fermi level, as most spectra are, the line would lie higher by up to that top's real distance from the conduction band. The top is r²SCAN's, whose error differs between kinds of state, so a small shift between two crystals with unlike tops may be the functional's.", "If the valence band's top is mainly of the p states of Te, spin–orbit coupling would raise it, and the shift with it, by tenths of an eV.", "A positive shift is a higher binding energy than the reference's. The initial-state part is from the level's depth in the ground state, and the screening part is positive where the hole is screened less well than in the reference. Satellites, vibrations and surfaces are left out.", "The level's depth is from the crystal's own cell, and the screening part from two runs of the supercell with the same settings, with the hole and without. There the hole's atom is a species of its own, and the others may have softer PAW files.", "The reference was calculated at its measured structure.", "The remaining notes are on the crystal's structure and ground state.", "Without spin–orbit coupling, the gap in r²SCAN+rVV10 of a compound of Pb, Bi or Po can be far wider than the real one, as it is in PbTe and Bi₂Te₃.", "With spin–orbit coupling a gap in r²SCAN+rVV10 is usually too narrow, so it needn't be nearer the real one than the gap without."], "caution": "Some of these results are doubtful; see the notes after them.", "structure": {"cell": {"a": 4.335, "c": 41.922}, "sites": [["Bi", "6c", 0, 0, 0.4225], ["Ge", "3a", 0, 0, 0], ["Te", "6c", 0, 0, 0.1308], ["Te", "6c", 0, 0, 0.294]], "relaxed_in": "r²SCAN+rVV10", "starting_structure": "a calculated one from the Materials Project"}, "values": {"binding_energy_from_the_valence_band_top_eV": 157.5, "binding_energy_shift_eV": 0.5, "initial_state_part_eV": 0.45, "screening_part_eV": 0.05, "counted_from": "the valence band's top", "reference_counted_from": "the Fermi level"}, "ground_state": {"method": "r²SCAN+rVV10", "program": "our DFT code", "energy_above_hull_meV_per_atom": 22, "magnetic_order": "none"}, "notes_on_the_results": {"notes": ["In the supercell of the reference, bismuth, the hole raises the Fermi level by 0.3 eV, so these energies may all be too low by up to that much."]}, "run_times": {"this_property": ["Our DFT code, r²SCAN DFPT permittivity and Born charges with their ground state (7 atoms, 128 k-points, 1,024-point k-mesh for the density and further k-points of its own for the field's response): 77 s on 16 vCPUs (AMD EPYC).", "pydefect, image-charge correction: 2 s on 4 vCPUs (Intel Xeon).", "Its runs, timed or not, include those on its reference."]}}